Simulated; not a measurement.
{"formula": "Ni4Pt2Ge", "space_group": "P1", "property": "band gap", "method": {"name": "HSE06, without phonons or spin–orbit coupling", "program": "dft", "known_error": "In our tests HSE06 closed several narrow gaps, of up to 0.3 eV, and an optical one of 0.75 eV. A zero can also be false where the real crystal has a lower symmetry."}, "notes": ["The remaining notes are on the crystal's structure and ground state.", "r²SCAN can give a metal moments that are too large, or that the real one lacks, and can choose the wrong order."], "values": {"band_gap_eV": 0.0}, "structure": {"cell": {"a": 5.295, "b": 5.724, "c": 6.396, "alpha": 69.12, "beta": 88.66, "gamma": 76.01}, "sites": [["Ni", "1a", 0, 0, 0], ["Ni", "1a", 0.0466, 0.6881, 0.458], ["Ni", "1a", 0.1113, 0.4193, 0.8635], ["Ni", "1a", 0.1857, 0.1284, 0.3008], ["Ni", "1a", 0.3893, 0.2533, 0.6005], ["Ni", "1a", 0.5334, 0.7021, 0.4555], ["Ni", "1a", 0.755, 0.8555, 0.7308], ["Ni", "1a", 0.911, 0.2794, 0.5839], ["Pt", "1a", 0.3261, 0.5694, 0.165], ["Pt", "1a", 0.623, 0.4125, 0.8594], ["Pt", "1a", 0.6992, 0.1141, 0.3181], ["Pt", "1a", 0.8289, 0.5813, 0.1569], ["Ge", "1a", 0.2283, 0.8483, 0.7033], ["Ge", "1a", 0.4716, 0.0041, 0.0253]], "relaxed_in": "r²SCAN", "starting_structure": "a calculated one from the Alexandria database"}, "ground_state": {"method": "r²SCAN", "program": "dft", "energy_above_hull_meV_per_atom": 86, "band_gap_eV": 0.0, "band_gap_with_spin_orbit_eV": 0.0, "magnetic_order": "ferromagnetic"}, "notes_on_the_results": {"notes": ["Neither spin has a gap at the Fermi level in HSE06."]}, "run_times": {"this_property": ["HSE06 single point with band energies (14 atoms, 100 k-points, bands at 18 k-points, spin-polarised): 11 min on 16 vCPUs (Intel Xeon).", "HSE06 single point (14 atoms, 100 k-points, spin-polarised): 9.0 min on 16 vCPUs (Intel Xeon).", "Together these used 5.2 vCPU-hours."]}}